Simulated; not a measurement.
{"material": "amorphous In₄₁Zn₄₀Hf₁₉ oxide", "nominal_atomic_percent": {"Hf": 7.93, "In": 17.12, "O": 58.25, "Zn": 16.7}, "how_its_cells_were_made": "The learned potential PET-MAD-S 1.6 cooled 6 melts of about 101 atoms (starting temperature 3000 to 4400 K) at 67 to 240 K/ps, with its pressure corrected to DFT's, to 45% of their starting temperature, and then to 300 K in a few ps. VASP, in r²SCAN+rVV10 without spin, then relaxed each glass's atoms and volume at 0 K. Springs kept the hot anions from pairing. So fast a quench leaves more disorder than a real glass has, and the composition may really crystallise or unmix.", "cell": "Number 6 of 6. One cell's values scatter about the glass's.", "atoms_in_the_cell": {"Hf": 8, "In": 18, "O": 60, "Zn": 17}, "structure": {"method": "A learned potential's quench, last relaxed in r²SCAN+rVV10 by our DFT code.", "cubic_cell_side_angstrom": 10.986, "positions_angstrom": {"Hf": [[1.89, 4.95, 1.56], [3.82, 0.19, 2.73], [6.98, 10.6, 7.78], [0.49, 8.5, 6.72], [2.21, 6.64, 9.61], [0.68, 1.66, 2.7], [4.53, 7.95, 1.64], [4.2, 9.74, 9.46]], "In": [[6.3, 2.46, 5.43], [3.43, 3.39, 4.57], [0.46, 2.92, 6.14], [3.43, 0.27, 6.33], [7.06, 5.81, 2.32], [3.13, 3.1, 8.04], [9.45, 0.35, 5.39], [2.89, 8.49, 4.62], [6.38, 10.39, 4.28], [8.58, 8.17, 5.1], [5.34, 7.97, 6.98], [10.38, 7.03, 0.64], [9.1, 1.22, 0.22], [4.58, 4.35, 10.79], [8.91, 2.83, 8.06], [0.77, 0.68, 8.55], [2.93, 1.6, 10.88], [1.48, 9.45, 0.97]], "O": [[1.92, 1.55, 6.98], [5.74, 1.38, 3.55], [2.9, 9.07, 2.67], [10.66, 0.23, 10.3], [2.37, 4.12, 6.29], [8.22, 6.49, 3.98], [4.47, 2.53, 9.61], [8.36, 10.01, 3.84], [7.77, 3.66, 6.38], [9.17, 7.91, 10.14], [9.65, 7.34, 6.77], [5.33, 6.88, 3.14], [6.41, 6.29, 6.41], [10.04, 0.8, 2.07], [6.11, 7.53, 0.47], [3.27, 6.36, 0.78], [8.7, 5.66, 0.93], [10.73, 8.74, 1.85], [1.95, 0.42, 1.57], [9.3, 3.12, 10.19], [8.12, 10.22, 0.65], [5.9, 4.38, 1.37], [4.85, 10.07, 7.45], [2.3, 4.81, 3.52], [2.14, 9.6, 6.18], [10.13, 1.37, 7.14], [3.91, 7.06, 5.74], [3.6, 9.2, 0.28], [3.92, 7.73, 8.92], [3.0, 3.44, 0.95], [4.27, 10.31, 4.64], [10.47, 4.68, 5.34], [5.36, 4.07, 4.44], [3.27, 4.96, 9.14], [5.97, 10.62, 9.82], [8.65, 5.43, 8.5], [0.36, 3.32, 1.74], [0.84, 5.4, 10.7], [1.22, 6.74, 7.86], [7.34, 1.51, 8.48], [1.57, 2.46, 9.54], [7.15, 1.81, 0.66], [10.82, 3.86, 7.93], [1.26, 7.23, 5.14], [7.36, 0.68, 5.9], [6.22, 5.01, 9.53], [2.8, 0.07, 9.35], [10.29, 9.48, 5.44], [8.09, 3.86, 3.1], [8.65, 9.83, 8.15], [5.49, 9.75, 2.35], [2.66, 1.62, 3.73], [10.83, 1.72, 4.52], [1.08, 8.01, 10.56], [0.51, 9.62, 8.29], [0.12, 5.86, 2.28], [6.85, 9.1, 5.96], [6.63, 8.2, 8.71], [4.55, 0.94, 1.06], [4.44, 2.17, 6.38]], "Zn": [[8.57, 4.71, 4.84], [6.15, 1.74, 9.96], [7.45, 8.73, 10.64], [5.39, 5.96, 4.83], [9.7, 4.34, 2.09], [2.36, 6.03, 6.38], [6.32, 10.95, 0.98], [10.29, 5.57, 7.27], [0.54, 5.77, 4.14], [8.46, 7.49, 8.32], [0.2, 3.77, 9.89], [6.92, 5.01, 7.65], [5.61, 6.82, 9.68], [6.52, 2.77, 2.28], [9.32, 9.93, 2.18], [8.11, 4.82, 10.3], [10.03, 9.53, 9.57]]}}, "density": {"method": "The volume that VASP's r²SCAN+rVV10 gave after the learned potential's quench.", "known_error": "It was 4% from the measured density (root mean square) in 45 oxide glasses and dense films.", "g_per_cm3": 6.97}, "thermal_conductivity": {"method": "Calculated by the harmonic theory of Allen and Feldman, in r²SCAN+rVV10 without spin, by our plane-wave PAW DFT code. That relaxed the cell's atoms again at its volume, to 0.003 eV/Å, and found its force constants by perturbation theory, at 500 eV and Γ. They were interpolated to 4×4×4 wavevectors, with the long-ranged forces of the Born charges. A mode's diffusivity sums its couplings to the others by the heat flux, and we gave that sum's delta function a Gaussian's standard deviation of 0.94 meV, which is four spacings of the lower half of the modes. The modes have Bose–Einstein statistics, and the structure is frozen at every temperature. Anharmonicity, the long free paths of sound waves, any electrons' heat and a film's interfaces are left out.", "known_error": "It usually reads low, and it failed its check on films. For about 55 bulk oxide glasses at room temperature, it gave a median 0.8 of the measured value, and 0.65 to 1.1 for eight in ten. About a quarter of those were measured as diffusivities, which we multiplied by our own heat capacities. For 19 oxide and nitride films the median was 0.8 too, but that range was 0.5 to 1.6, and it predicted the changes between one laboratory's films no better than assuming none. In–Zn and In–Ga–Zn oxides read 0.45 to 0.75, and no oxide of Hf or Zr could be checked. Other temperatures are nearly unchecked, and the cold values can be much lower still, as Si₃N₄'s was at 100 K.", "at_300_k_w_per_m_k": 0.774, "along_x_y_and_z_at_300_k_w_per_m_k": [0.773, 0.767, 0.782], "by_temperature_w_per_m_k": {"100 K": 0.443, "150 K": 0.575, "200 K": 0.667, "250 K": 0.731, "300 K": 0.774, "400 K": 0.827, "500 K": 0.856, "600 K": 0.873}}, "dielectric_response": {"method": "Perturbation theory in r²SCAN+rVV10 by our DFT code, on a shifted 2×2×2 mesh, with the ions' part from the harmonic modes at Γ. One soft mode can dominate that part in a cell.", "known_error": "These weren't themselves checked against measurements. In 356 oxide cells both constants were a median 2% above those of a method in VASP, whose static constant erred by about 25% against measured oxides. That one was 1.6 to 1.8 times too high for five of nine films with much La or Zr, and only 0.4 to 0.6 of the four highest measured constants, those of Nb₂O₅, SrTa₂O₆, LaLuO₃ and a bismuth borate.", "electronic_dielectric_constant": 4.27, "static_dielectric_constant": 15.3, "mean_born_charges_e": {"Hf": 4.76, "In": 3.26, "O": -2.21, "Zn": 2.13}}, "notes_on_the_results": {"remarks": ["2 of the 6 melts showed Bragg peaks at first, and ended amorphous only when cooled again, faster."]}, "run_times": ["r²SCAN+rVV10 relaxation, perturbation theory with a field and Allen–Feldman sums in our DFT code (103 atoms): 834 s on 16 vCPUs (AMD EPYC)."]}